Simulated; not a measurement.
{"formula": "Nb3VMo4", "space_group": "Pmmm", "property": "orbital make-up of the electronic states", "method": {"name": "r²SCAN, with Löwdin's projections of the states", "program": "our DFT code", "known_error": "In our tests on 61 crystals, our DFT code and VASP agreed within 0.05 eV on a centre and 1 point on a share nine times in ten, but another choice of orbitals often changes a share by 10 to 60% of itself, and typically moves a centre by 0.1 eV, or by 0.3 for an early metal's d and 0.7 for a metal's p."}, "notes": ["Our DFT code projects the states on free atoms' orbitals, made orthogonal by Löwdin's method, and our own script averages over energy, so counts and shares are approximate.", "A shell's centre is the mean energy of the middle 80% of its filled states, over all its element's atoms, and its marks are the means around their 10% and 90% points. Its count includes its share of the bonds, so a formally empty shell has one too.", "Energies are from the Fermi level, and states are counted down to −17 eV. A shell may have gaps between its marks, so its centre is a mean and needn't be a level. Weight in a distant band can pull a mark far out, and the centre too.", "Densities of states are of both spins, and are converged to about 5%, except beside narrow peaks and in dips. Those at the Fermi level are averaged over about 0.1 eV, so beside a steep edge they take in its tail.", "The rest of the states lies in shells that aren't named, such as most elements' outer s, or in no orbital, as between the atoms. Most metals' empty p shells aren't projected on, so their neighbours' counts and shares take in part of that weight."], "structure": {"cell": {"a": 3.189, "b": 4.503, "c": 8.973}, "sites": [["Nb", "1a", 0, 0, 0], ["Nb", "2r", 0, 0.5, 0.2551], ["V", "1c", 0, 0, 0.5], ["Mo", "1f", 0.5, 0.5, 0], ["Mo", "1h", 0.5, 0.5, 0.5], ["Mo", "2s", 0.5, 0, 0.2588]], "relaxed_in": "r²SCAN", "starting_structure": "a calculated one from the Alexandria database"}, "values": {"filled_shells": {"Nb 4d": {"electrons_per_atom": 4.2, "centre_eV": -2.17, "lower_mark_eV": -3.9, "upper_mark_eV": -0.6}, "V 3d": {"electrons_per_atom": 3.8, "centre_eV": -1.48, "lower_mark_eV": -3.3, "upper_mark_eV": -0.4}, "Mo 4d": {"electrons_per_atom": 5.3, "centre_eV": -2.05, "lower_mark_eV": -3.7, "upper_mark_eV": -0.6}}, "states_at_the_fermi_level_per_eV_per_atom": 0.58, "mean_states_per_eV_per_atom_in_ranges_from_the_fermi_level": {"−1.5 to 0 eV": 1.27, "−0.3 to 0 eV": 0.76, "0 to 0.3 eV": 0.56, "0 to 1.5 eV": 0.53}, "shares_at_the_fermi_level_percent": {"Mo 4d": 44, "Nb 4d": 24, "V 3d": 13, "the rest": 19}, "states_at_the_fermi_level_per_eV_per_atom_of_its_element": {"Nb 4d": 0.37, "V 3d": 0.62, "Mo 4d": 0.51}}, "ground_state": {"method": "r²SCAN", "program": "our DFT code", "energy_above_hull_meV_per_atom": 25, "magnetic_order": "none"}, "notes_on_the_results": {"notes": ["Within 1.5 eV of the Fermi level the density of states, per eV and atom and averaged over about 0.1 eV, is highest (1.73) at −0.75 eV. It stays above half of that from −2.43 to −0.23 eV, which reaches beyond those 1.5 eV. Within 1.5 eV of the Fermi level it is lowest (0.40) at +1.05 eV."]}, "run_times": {"this_property": ["Our DFT code, r²SCAN single point with density of states (8 atoms, 352 k-points, 2,520-point k-mesh for the density of states): 21 s on 16 vCPUs (AMD EPYC)."]}}